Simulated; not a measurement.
{"formula": "Sr3BiN", "space_group": "Pm-3m", "property": "point defect", "of": {"defect": "N on Bi's site"}, "method": {"name": "r²SCAN+rVV10 supercell at one k-point, searched from several starting structures in PBEsol, corrected for its size, and set against HSE06's band edges", "program": "VASP 6.6.1, with our DFT code for the band edges and the permittivity, and pydefect 0.10.1 for the correction", "known_error": "This sort of defect wasn't checked systematically, but donors' levels deeper than 0.1 eV were 0.4 eV from measured ones on average, and anion vacancies' 0.6 eV; formation energies were 0.5 eV off for Schottky and Frenkel pairs, nearly all in halides, and a like calculation of neutral oxygen vacancies was 0.8 eV off."}, "notes": ["Charges from +2 to −2 were calculated, in a supercell of 50 atoms whose images lie 11.6 Å apart. There, at one mean-value k-point, away from Γ, VASP relaxed 21 defect structures with PBEsol, and then, with r²SCAN+rVV10, the best at each charge that the defect held. A relaxation stops, often at its first step in the second functional, once it is predicted to gain under 4 meV more in the first or 8 meV in the second, and that gain is counted. One that runs out of steps may have up to 50 meV left. The size correction (after Kumagai and Oba) uses a static permittivity of 28.", "N₂ is taken as no richer than at 1000 K and 1 bar, and all else is at 0 K.", "The remaining notes are on the crystal's structure and ground state.", "The ground state's two gaps alone don't show whether spin–orbit coupling has inverted the bands.", "Without spin–orbit coupling, the gap in r²SCAN+rVV10 of a compound of Pb, Bi or Po can be far wider than the real one, as it is in PbTe and Bi₂Te₃.", "With spin–orbit coupling a gap in r²SCAN+rVV10 is usually too narrow, unless the bands are inverted, so it needn't be nearer the real one than the gap without."], "caution": "Some of these results are doubtful; see the notes after them.", "structure": {"cell": {"a": 5.199}, "sites": [["Sr", "3c", 0, 0.5, 0.5], ["Bi", "1a", 0, 0, 0], ["N", "1b", 0.5, 0.5, 0.5]], "relaxed_in": "r²SCAN+rVV10", "starting_structure": "a calculated one from the Materials Project"}, "values": {"host_band_gap_eV": 0.92, "stable_charges": [0], "transition_levels": [], "formation_energy_with_fermi_level_at_valence_band_top_eV": {"0": 2.31, "-1": 3.34, "-2": 5.07}, "formation_energy_with_fermi_level_in_mid_gap_eV": 2.31, "growth_for_these_energies": {"favours_the_defect": "most", "chemical_potentials_from_elements_at_0_K_eV": {"N": -1.03, "Bi": -2.81}, "in_equilibrium_with": ["N₂ gas at 1000 K and 1 bar", "solid Sr₂N from the Materials Project"]}, "opposite_growth": {"chemical_potentials_from_elements_at_0_K_eV": {"N": -1.03, "Bi": -1.06}, "in_equilibrium_with": ["solid Sr₃Bi₂ (structure by analogy)"], "adds_to_formation_energy_eV": 1.75}}, "ground_state": {"method": "r²SCAN+rVV10", "program": "our DFT code", "energy_above_hull_meV_per_atom": 0, "magnetic_order": "none"}, "notes_on_the_results": {"notes": ["Aligned by the mean electrostatic potential, HSE06's valence-band top lies 0.35 eV below r²SCAN+rVV10's, and its conduction-band bottom 0.08 eV above r²SCAN+rVV10's, whose gap is 0.49 eV with the supercell's settings. These values leave out spin–orbit coupling, which narrows the ground state's gap by 0.21 eV. Unless it is said below, a deep level stays put while those edges move, so its depth changes by that edge's shift.", "The defect is neutral at every Fermi level, with no level in the gap. No negative state was found to be stable in the gap (though the crossing (0/−1) lies only 0.10 eV inside the conduction band).", "At a charge of 0, it has 4 Sr at 2.60 to 2.63 Å, where Bi had 12 Sr at 3.68 Å (of which 8 Sr are now 3.90 to 4.86 Å away), and lies 1.3 Å off the site.", "With the Fermi level at the valence-band top, the formation energy is 4.80 eV at a charge of +2 and 5.24 eV at +1. By these runs those charges are never stable, and in a larger cell the defect may not keep them.", "At a charge of −2, where it isn't stable, the last carriers may be the band's own, which only so small a cell holds near the defect. An electron that might trap itself beside it wasn't sought. Only the nearest neighbours are listed, so longer bonds may be left out.", "The remaining notes are on the crystal's structure and ground state.", "Learned potentials relaxed some other structures of this formula and put them higher, and DFT didn't calculate them, so one may still be lower."]}, "run_times": {"this_property": ["Our DFT code, r²SCAN single point, 2 runs (5 atoms): 5 s (54 k-points) and 6 s (256 k-points) on 4 vCPUs (AMD EPYC).", "Our DFT code, r²SCAN single point with band energies, 3 runs (5 atoms): from 5 s (256 k-points, bands at 2 k-points) to 10 s (256 k-points, bands at 44 k-points) on 4 vCPUs (AMD EPYC), summing to 21 s.", "Our DFT code, HSE06 single point (5 atoms, 108 k-points): 14 s on 16 vCPUs (AMD EPYC).", "Our DFT code, r²SCAN DFPT Γ-point phonons, permittivity and Born charges with their ground state (5 atoms, 256 k-points, 2,048-point k-mesh for the density and further k-points of its own for the field's response): 26 s on 16 vCPUs (AMD EPYC).", "pydefect, finite-size charge corrections, 23 runs: 2 to 3 s each on 4 vCPUs (AMD EPYC), summing to 62 s.", "Its runs, timed or not, include those on the perfect crystal, and any on an element, but not those behind its hull of competing phases."]}}